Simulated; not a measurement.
{"material": "amorphous InGaZnO₄", "defect": "Pt in place of In", "method": "These results are calculated by density functional theory, in the hybrid HSE06 unless a key names another functional. The film is modelled by 6 periodic cells, with no surface, which were chosen from 8 for a low energy and a wide gap. First the learned potential PET-MAD-S 1.6 quenched them from the melt at about 60 K/ps, with springs to keep hot anions from pairing. r²SCAN then aged each by keeping whichever of over 100 local disturbances lowered it, and r²SCAN+rVV10 relaxed it to zero stress. Plain r²SCAN then relaxed its atoms once more. Each site is a random In atom of a cell. The film only relaxes about the defect, and isn't melted or annealed with it, so an impurity that was there during growth may be bonded otherwise. Our plane-wave PAW DFT code relaxed each charge at fixed volume and spin, first in r²SCAN (500 eV) from distorted starts and from the neighbouring charges' structures, and then in HSE06 (450 eV) from the best of those, at the k-point (¼, ¼, ¼), with Γ too for the band edges. Spin–orbit coupling and zero-point motion are left out. Charged cells have Kumagai and Oba's correction, and vertical levels that of Gake et al., both in our own code, with the film's dielectric constants from perturbation theory in r²SCAN, at Γ in one to three of its cells.", "known_error": "In our tests, mostly on vacancies, H and main-group guests in oxides and nitrides, a site's thermodynamic level in HSE06 moved by 0.05 eV in VASP at the same structures (root mean square), by 0.2 in a cell four times as large, and by 0.2 with 60% more starts, which moved a mean of six sites by 0.1. Most hardly moved, and a few by 1 eV or more. Those starts moved HSE06's vertical levels by 0.4 eV, and formation energies in both HSE06 and r²SCAN by 0.2, apart from two sites in Si₃N₄. Where we compared them, HSE06's gaps of such cells lay from about 1.5 eV under measured ones (SiO₂ and AlN) to about 1 over (Nb₂O₅), so whether a level near an edge is in a real film's gap isn't settled.", "check_against_measurements": "In HSE06, eleven vertical levels in amorphous oxides were 0.9 eV from measured absorption, photoemission and detrapping energies (root mean square), which misses our bar of 0.6, though an absorption also has the attraction that these leave out. The error in a change was 1.2 eV, against 2.1 for predicting none. HSE06's thermodynamic levels in two silicate glasses failed against redox potentials in melts: under 80% of pairs were in order, and changes were worse than predicting none. A melt compensates each charge and these cells don't, and the errors follow the defect's charge, by about 1 eV for each unit.", "definitions": "A level is the Fermi level at which two relaxed charges are equal in energy, whatever barrier lies between them. A vertical level keeps the atoms of its first charge, and has no attraction between electron and hole. Each method's edges are its own highest filled and lowest empty levels of the same cell with nothing added. They can be tail states, and they and the film's own traps can lie on the miscoordinated atoms that a fast quench leaves. U is the level at which a charge gains an electron less that at which it loses one. It is given only at sites where every carrier is on or beside the defect, and the spin on the Pt changes in both steps with no bond between anions made or broken, so its mean needn't be the difference of the mean levels. A carrier counts as spread if under about half of it lies in a sphere of 15 atoms' volume. So small a cell can't hold a shallow, hydrogen-like state. A state with no unpaired electron is spin-restricted. Each method has its own state of each charge, which is the lowest that it found, except that one with a spread carrier has to be 0.7 eV lower to count, and one with a carrier trapped elsewhere 0.5 eV. Charges that weren't tried can be lower, as the film itself can trap further carriers. A bond is any contact within 0.45 Å of the covalent radii's sum that no third atom bridges at over 80°. Formation energies have the Fermi level at the method's own valence edge, and exchange atoms with fcc Pt and tetragonal In. They leave out what the glass itself gained, where undoing the defect shows a gain. If the Pt held all the change, its formal valence would be the charge plus 3. An atom's spin or share is that in its Voronoi cell.", "charges_tried": ["+1", "0", "−1", "−2", "−3"], "site": "6 of 6", "place_angstrom": [2.65, 11.22, 1.82], "bonds_of_the_In_that_was_there_in_r2scan": "O at 2.10, O at 2.14, O at 2.14, O at 2.17, O at 2.19 Å", "the_host_cells_atoms_by_number_of_bonds_in_r2scan": {"Ga": {"4": 10, "5": 4, "6": 1}, "In": {"5": 8, "6": 7}, "O": {"3": 29, "4": 31}, "Zn": {"3": 1, "4": 10, "5": 4}}, "structure_before_relaxing_made_from_the_r2scan_host": {"lattice_angstrom": [[10.852, 0.009, 0.116], [0.005, 11.096, 0.023], [0.115, 0.02, 10.898]], "positions_angstrom": {"Ga1": [1.98, 8.16, 0.97], "Ga2": [5.51, 4.21, 3.62], "Ga3": [10.78, 1.68, 2.45], "Ga4": [3.16, 4.22, 8.77], "Ga5": [2.85, 0.72, 4.8], "Ga6": [7.01, 8.14, 6.9], "Ga7": [9.15, 3.21, 10.74], "Ga8": [-0.01, 5.17, 2.72], "Ga9": [3.76, 7.09, 9.47], "Ga10": [5.55, 5.18, 7.57], "Ga11": [4.86, 7.73, 2.02], "Ga12": [4.9, 6.99, 5.09], "Ga13": [1.64, 10.48, 9.37], "Ga14": [3.97, 1.52, 7.95], "Ga15": [0.06, 2.41, 5.04], "In16": [0.74, 5.44, 10.12], "In17": [9.33, 0.13, 10.84], "In18": [3.83, 9.48, 6.91], "In19": [6.89, 8.58, 10.39], "In20": [1.81, 6.89, 6.87], "In21": [9.7, 8.4, 8.48], "In22": [9.42, 7.43, 0.89], "In23": [0.25, 2.29, 8.01], "In24": [10.63, 9.72, 3.07], "In25": [7.03, 9.74, 2.78], "In26": [8.84, 0.07, 5.67], "In27": [7.78, 1.88, 2.81], "In28": [6.36, 1.34, 10.68], "In29": [6.59, 5.05, 0.94], "O30": [7.24, 0.03, 4.24], "O31": [2.4, 2.44, 8.46], "O32": [6.36, 2.83, 1.26], "O33": [9.89, 6.07, 4.13], "O34": [5.69, 9.21, 1.35], "O35": [6.45, 10.56, 9.72], "O36": [4.61, 5.48, 9.2], "O37": [4.25, 0.77, 0.54], "O38": [7.52, 0.29, 1.38], "O39": [4.84, 8.38, 10.06], "O40": [3.23, 7.75, 5.34], "O41": [2.32, 6.85, 10.66], "O42": [8.4, 1.73, 9.76], "O43": [2.53, 4.11, 10.57], "O44": [-0.14, 0.96, 6.41], "O45": [4.26, 1.05, 6.19], "O46": [8.71, 8.5, 2.8], "O47": [10.74, 3.49, 9.83], "O48": [7.59, 7.55, 8.59], "O49": [2.96, 8.03, 8.11], "O50": [9.97, 6.67, 9.68], "O51": [7.92, 4.44, 10.33], "O52": [2.38, 10.36, 5.8], "O53": [7.41, 1.24, 6.77], "O54": [4.79, 6.08, 1.21], "O55": [9.07, 9.21, 10.45], "O56": [1.63, 5.49, 5.31], "O57": [1.62, 2.02, 1.53], "O58": [10.26, 9.62, 5.09], "O59": [10.41, 0.04, 1.59], "O60": [4.02, 0.57, 3.37], "O61": [1.85, 5.41, 2.53], "O62": [0.33, 8.14, 1.71], "O63": [2.05, 2.44, 4.96], "O64": [2.31, 9.88, 11.06], "O65": [9.35, 2.55, 1.52], "O66": [4.03, 3.65, 2.54], "O67": [5.84, 9.59, 6.77], "O68": [3.09, 8.12, 2.42], "O69": [3.36, 10.88, 8.65], "O70": [6.24, 2.58, 4.07], "O71": [5.53, 6.85, 6.8], "O72": [7.85, 7.39, 5.49], "O73": [10.42, 3.55, 6.54], "O74": [10.58, 7.14, 6.85], "O75": [5.79, 7.75, 3.66], "O76": [4.19, 3.95, 7.16], "O77": [1.3, 11.23, 3.43], "O78": [8.48, 9.68, 7.24], "O79": [10.24, 5.44, 1.14], "O80": [9.61, 1.44, 4.08], "O81": [7.25, 4.56, 7.67], "O82": [7.41, 6.98, 0.69], "O83": [0.5, 0.83, 9.68], "O84": [4.46, 5.23, 4.71], "O85": [0.61, 9.52, 8.22], "O86": [7.01, 5.08, 3.0], "O87": [1.76, 5.32, 8.25], "O88": [5.48, 2.07, 8.86], "O89": [0.21, 3.41, 3.37], "Zn90": [6.93, 10.81, 7.91], "Zn91": [4.45, 10.25, 10.31], "Zn92": [3.23, 5.01, 1.14], "Zn93": [7.74, 6.73, 3.68], "Zn94": [10.51, 5.32, 5.87], "Zn95": [1.59, 2.38, 10.54], "Zn96": [7.19, 2.69, 8.01], "Zn97": [9.67, 7.8, 5.23], "Zn98": [2.2, 3.36, 3.05], "Zn99": [2.99, 4.13, 5.66], "Zn100": [5.96, 1.13, 5.34], "Zn101": [0.63, 10.22, 6.4], "Zn102": [4.82, 1.91, 2.2], "Zn103": [8.26, 5.74, 8.96], "Zn104": [2.43, 6.71, 3.83], "Pt105": [2.65, 11.22, 1.82]}}, "gap_in_hse06_ev": 2.77, "gap_in_r2scan_ev": 1.54, "levels": [{"charges": "+1/0", "above_valence_edge_in_hse06_ev": 1.37, "below_conduction_edge_in_hse06_ev": 1.4, "above_valence_edge_in_r2scan_ev": 0.66}, {"charges": "0/−1", "above_valence_edge_in_hse06_ev": 2.26, "below_conduction_edge_in_hse06_ev": 0.51, "above_valence_edge_in_r2scan_ev": 1.5}, {"charges": "−1/−2", "above_valence_edge_in_hse06_ev": 3.88, "below_conduction_edge_in_hse06_ev": -1.11, "above_valence_edge_in_r2scan_ev": 2.69, "notes_on_hse06": ["Here it lies above the conduction edge, so charge −2 is at best metastable."]}, {"charges": "−2/−3", "above_valence_edge_in_hse06_ev": 2.9, "below_conduction_edge_in_hse06_ev": -0.13, "above_valence_edge_in_r2scan_ev": 2.03, "notes_on_hse06": ["Here it lies above the conduction edge, so charge −3 is at best metastable."]}, {"charges": "−1/−3", "above_valence_edge_in_hse06_ev": 3.39, "below_conduction_edge_in_hse06_ev": -0.62, "above_valence_edge_in_r2scan_ev": 2.36, "notes_on_hse06": ["Here it lies above the conduction edge, so charge −3 is at best metastable."]}], "vertical_levels": [{"from_charge": "+1", "to_charge": "0", "above_valence_edge_in_hse06_ev": 2.4, "below_conduction_edge_in_hse06_ev": 0.37}, {"from_charge": "0", "to_charge": "+1", "above_valence_edge_in_hse06_ev": 0.37, "below_conduction_edge_in_hse06_ev": 2.4}, {"from_charge": "0", "to_charge": "−1", "above_valence_edge_in_hse06_ev": 3.59, "below_conduction_edge_in_hse06_ev": -0.82, "notes_on_hse06": ["Here it lies within the conduction band."]}, {"from_charge": "−1", "to_charge": "0", "above_valence_edge_in_hse06_ev": 1.07, "below_conduction_edge_in_hse06_ev": 1.7}, {"from_charge": "−2", "to_charge": "−1", "above_valence_edge_in_hse06_ev": 1.32, "below_conduction_edge_in_hse06_ev": 1.45}, {"from_charge": "−2", "to_charge": "−3", "above_valence_edge_in_hse06_ev": 4.02, "below_conduction_edge_in_hse06_ev": -1.25, "notes_on_hse06": ["Here it lies within the conduction band."]}, {"from_charge": "−3", "to_charge": "−2", "above_valence_edge_in_hse06_ev": 1.8, "below_conduction_edge_in_hse06_ev": 0.96}], "u_by_charge_in_hse06_ev": {"0": 0.89, "−1": 1.62, "−2": -0.98}, "states_in_hse06": [{"charge": "+1", "unpaired_electrons": 2, "carriers": "on or beside the defect", "lowest_of_the_charges_tried_at_fermi_levels": "below 1.37 eV", "formation_energy_in_r2scan_ev": 2.56, "correction_included_in_hse06_ev": 0.16, "bonds_of_the_added_Pt": "O at 1.77, O at 1.92, O at 1.96, O at 2.01 Å", "atoms_with_most_spin": [{"atom": "Pt105", "spin": 0.9}, {"atom": "O77", "spin": 0.8, "from_the_added_atom_angstrom": 1.8, "bonds": "Pt at 1.77, In at 2.25 Å"}, {"atom": "O34", "spin": 0.17, "from_the_added_atom_angstrom": 1.9, "bonds": "Pt at 1.92, Ga at 2.01, In at 2.09 Å"}], "other_minima": [{"uncorrected_energy_over_this_in_hse06_ev": 0.21, "unpaired_electrons": 0}], "unpaired_electrons_tried_in_either_method": [0, 2, 4], "starts": {"HSE06": 2, "r²SCAN": 18}, "largest_force_ev_per_angstrom": 0.006, "relaxed_positions_of_atoms_that_moved_over_0.15_angstrom": {"Ga1": [1.86, 8.18, 0.82], "Ga3": [10.65, 1.85, 2.38], "Ga5": [3.19, 1.02, 5.01], "Ga9": [3.82, 7.07, 9.65], "Ga11": [5.01, 7.69, 1.65], "Ga12": [4.94, 7.03, 4.92], "Ga13": [1.6, 10.37, 9.16], "In19": [6.92, 8.61, 10.12], "In20": [1.74, 6.96, 7.06], "In22": [9.27, 7.4, 0.79], "In23": [0.34, 2.25, 8.12], "In24": [10.45, 9.68, 2.89], "In27": [7.54, 1.81, 2.66], "O30": [7.37, 0.11, 4.19], "O32": [6.19, 2.75, 1.22], "O34": [5.15, 9.67, 1.92], "O35": [6.23, 10.48, 9.63], "O37": [4.02, 1.0, 0.19], "O38": [7.42, 0.15, 1.29], "O39": [4.84, 8.29, 10.6], "O45": [4.5, 1.29, 6.26], "O46": [8.66, 8.51, 2.63], "O47": [10.58, 3.52, 9.77], "O49": [3.25, 7.9, 8.11], "O52": [2.56, 10.57, 5.73], "O53": [7.6, 1.24, 6.8], "O54": [4.72, 5.95, 1.2], "O56": [1.64, 5.64, 5.44], "O57": [1.52, 2.09, 1.69], "O58": [10.36, 9.61, 4.95], "O62": [0.22, 8.14, 1.54], "O64": [2.28, 9.68, 10.7], "O65": [9.15, 2.62, 1.58], "O68": [3.13, 8.09, 2.21], "O69": [3.36, 10.83, 8.5], "O71": [5.69, 6.81, 6.58], "O72": [7.84, 7.8, 5.21], "O75": [5.81, 7.71, 3.43], "O77": [1.75, 10.2, 3.2], "O80": [9.96, 1.27, 4.09], "O82": [7.11, 7.22, 0.74], "O83": [0.35, 0.59, 9.5], "O84": [4.39, 5.3, 4.56], "O85": [0.81, 9.25, 7.9], "O89": [0.09, 3.52, 3.48], "Zn91": [4.19, 10.25, 10.39], "Zn92": [3.08, 5.03, 1.19], "Zn95": [2.4, 2.07, 10.82], "Zn100": [6.21, 1.31, 5.41], "Zn101": [0.78, 10.26, 6.2], "Zn102": [4.35, 1.89, 1.88], "Pt105": [3.45, 10.0, 2.75]}}, {"charge": "0", "unpaired_electrons": 1, "carriers": "on or beside the defect", "lowest_of_the_charges_tried_at_fermi_levels": "above 1.37 eV and below 2.26 eV", "formation_energy_in_r2scan_ev": 3.22, "bonds_of_the_added_Pt": "O at 1.86, O at 1.99, O at 2.00, O at 2.03 Å", "atoms_with_most_spin": [{"atom": "O77", "spin": 0.49, "from_the_added_atom_angstrom": 1.9, "bonds": "Pt at 1.86, In at 2.17 Å"}, {"atom": "Pt105", "spin": 0.45}], "unpaired_electrons_tried_in_either_method": [1, 3], "starts": {"HSE06": 1, "r²SCAN": 16}, "largest_force_ev_per_angstrom": 0.016, "relaxed_positions_of_atoms_that_moved_over_0.15_angstrom": {"Ga3": [10.65, 1.86, 2.38], "Ga5": [3.09, 0.94, 4.97], "Ga9": [3.81, 7.06, 9.65], "Ga11": [4.98, 7.69, 1.73], "Ga13": [1.6, 10.38, 9.2], "In19": [6.91, 8.61, 10.16], "In20": [1.77, 6.94, 7.02], "In27": [7.57, 1.84, 2.69], "O32": [6.2, 2.77, 1.24], "O34": [5.22, 9.59, 1.87], "O35": [6.25, 10.49, 9.67], "O37": [4.03, 1.03, 0.21], "O39": [4.83, 8.28, 10.59], "O45": [4.41, 1.28, 6.23], "O47": [10.56, 3.54, 9.75], "O49": [3.2, 7.9, 8.14], "O52": [2.51, 10.56, 5.87], "O57": [1.5, 2.13, 1.67], "O62": [0.25, 8.15, 1.57], "O64": [2.28, 9.69, 10.74], "O65": [9.15, 2.65, 1.56], "O70": [6.37, 2.7, 4.14], "O71": [5.63, 6.83, 6.64], "O72": [7.85, 7.67, 5.31], "O75": [5.8, 7.66, 3.5], "O77": [1.77, 10.45, 3.34], "O80": [9.86, 1.33, 4.09], "O82": [7.16, 7.2, 0.77], "O83": [0.37, 0.63, 9.53], "O85": [0.76, 9.29, 7.97], "O89": [0.07, 3.52, 3.47], "Zn91": [4.2, 10.25, 10.48], "Zn95": [2.41, 2.07, 10.83], "Zn100": [6.1, 1.24, 5.35], "Zn101": [0.72, 10.26, 6.25], "Zn102": [4.36, 1.86, 1.93], "Pt105": [3.49, 9.98, 2.79]}}, {"charge": "−1", "unpaired_electrons": 0, "carriers": "on or beside the defect", "lowest_of_the_charges_tried_at_fermi_levels": "above 2.26 eV", "formation_energy_in_r2scan_ev": 4.72, "correction_included_in_hse06_ev": 0.07, "bonds_of_the_added_Pt": "O at 1.99, O at 2.00, O at 2.05, O at 2.07 Å", "other_minima": [{"uncorrected_energy_over_this_in_hse06_ev": 1.23, "unpaired_electrons": 2, "carriers": "some away from the defect"}], "unpaired_electrons_tried_in_either_method": [0, 2], "starts": {"HSE06": 2, "r²SCAN": 16}, "largest_force_ev_per_angstrom": 0.043, "relaxed_positions_of_atoms_that_moved_over_0.15_angstrom": {"Ga3": [10.67, 1.95, 2.38], "Ga5": [2.99, 0.78, 4.88], "Ga9": [3.78, 7.08, 9.69], "Ga11": [4.94, 7.68, 1.85], "Ga13": [1.64, 10.39, 9.24], "In19": [6.9, 8.6, 10.2], "In20": [1.79, 6.91, 7.02], "In23": [0.34, 2.26, 8.15], "In24": [11.08, 9.99, 3.06], "In27": [7.6, 1.87, 2.68], "O30": [7.38, 0.09, 4.15], "O32": [6.23, 2.76, 1.22], "O34": [5.36, 9.51, 1.8], "O37": [4.08, 1.06, 0.21], "O39": [4.81, 8.32, 10.55], "O45": [4.35, 1.27, 6.19], "O46": [8.6, 8.33, 2.76], "O47": [10.58, 3.55, 9.77], "O49": [3.15, 7.91, 8.19], "O52": [2.49, 10.57, 6.11], "O57": [1.52, 2.19, 1.65], "O58": [10.36, 9.65, 4.97], "O59": [10.35, 0.21, 1.69], "O60": [4.35, 0.71, 3.52], "O62": [0.28, 8.3, 1.73], "O64": [2.26, 9.73, 10.82], "O65": [9.17, 2.72, 1.57], "O70": [6.45, 2.71, 4.18], "O75": [5.73, 7.59, 3.58], "O77": [1.99, 10.82, 3.56], "O80": [9.93, 1.34, 4.1], "O82": [7.24, 7.12, 0.68], "O83": [0.44, 0.66, 9.59], "O85": [0.72, 9.32, 8.07], "O88": [5.58, 2.02, 8.74], "O89": [0.12, 3.53, 3.48], "Zn91": [4.21, 10.26, 10.6], "Zn95": [2.44, 2.06, 10.82], "Zn96": [7.09, 2.77, 7.72], "Zn102": [4.43, 1.85, 1.95], "Pt105": [3.68, 10.08, 2.82]}}, {"charge": "−2", "unpaired_electrons": 1, "carriers": "on or beside the defect", "formation_energy_in_r2scan_ev": 7.41, "correction_included_in_hse06_ev": 0.26, "bonds_of_the_added_Pt": "O at 2.01, O at 2.11, O at 2.36, O at 2.47, In at 2.64 Å", "atoms_with_most_spin": [{"atom": "Pt105", "spin": 0.66}, {"atom": "O57", "spin": 0.18, "from_the_added_atom_angstrom": 2.4, "bonds": "Ga at 1.88, Zn at 1.91, Zn at 2.16, Pt at 2.36 Å"}], "other_minima": [{"uncorrected_energy_over_this_in_hse06_ev": 0.16, "unpaired_electrons": 1}], "unpaired_electrons_tried_in_either_method": [1, 3], "starts": {"HSE06": 2, "r²SCAN": 15}, "largest_force_ev_per_angstrom": 0.013, "relaxed_positions_of_atoms_that_moved_over_0.15_angstrom": {"Ga5": [2.73, 0.89, 4.79], "In17": [9.45, 0.11, 10.96], "In18": [3.79, 9.56, 6.77], "In24": [11.41, 10.02, 3.17], "In25": [7.23, 9.7, 2.74], "O30": [7.18, -0.13, 4.28], "O34": [5.83, 9.15, 1.39], "O37": [4.19, 1.01, 0.26], "O39": [4.76, 8.41, 10.21], "O46": [8.53, 8.14, 2.72], "O47": [10.61, 3.6, 9.68], "O51": [7.84, 4.3, 10.32], "O52": [2.31, 10.39, 5.63], "O56": [1.68, 5.63, 5.37], "O57": [1.74, 1.89, 1.55], "O58": [10.32, 9.64, 4.91], "O59": [10.25, 0.08, 1.89], "O60": [3.74, 0.58, 3.26], "O63": [2.25, 2.68, 5.03], "O64": [2.21, 9.81, 10.95], "O70": [6.08, 2.46, 3.99], "O73": [10.62, 3.51, 6.54], "O77": [0.87, 12.0, 3.96], "O80": [9.21, 1.73, 4.31], "O82": [7.49, 6.82, 0.33], "Zn95": [2.62, 2.14, 10.71], "Zn96": [7.15, 2.76, 7.85], "Zn97": [9.7, 7.82, 5.02], "Zn99": [3.03, 4.27, 5.73], "Zn102": [4.67, 1.86, 2.1], "Zn103": [8.23, 5.83, 9.22], "Pt105": [2.71, 10.83, 1.78]}}, {"charge": "−3", "unpaired_electrons": 0, "carriers": "on or beside the defect", "formation_energy_in_r2scan_ev": 9.45, "correction_included_in_hse06_ev": 0.83, "bonds_of_the_added_Pt": "O at 2.02, O at 2.09, O at 2.38, In at 2.60 Å", "other_minima": [{"uncorrected_energy_over_this_in_hse06_ev": 1.23, "unpaired_electrons": 2, "carriers": "some away from the defect"}], "unpaired_electrons_tried_in_either_method": [0, 2], "starts": {"HSE06": 2, "r²SCAN": 16}, "largest_force_ev_per_angstrom": 0.012, "relaxed_positions_of_atoms_that_moved_over_0.15_angstrom": {"Ga3": [10.84, 1.86, 2.41], "Ga5": [2.73, 0.91, 4.72], "Ga15": [-0.1, 2.29, 5.04], "In17": [9.46, 0.09, 10.98], "In18": [3.79, 9.58, 6.76], "In20": [1.77, 7.02, 6.94], "In24": [11.5, 10.08, 3.13], "In25": [7.2, 9.66, 2.77], "O30": [7.13, -0.16, 4.3], "O34": [5.85, 9.09, 1.37], "O37": [4.16, 0.98, 0.27], "O42": [8.46, 1.59, 9.86], "O43": [2.68, 4.11, 10.55], "O44": [-0.23, 0.95, 6.55], "O46": [8.53, 8.13, 2.7], "O47": [10.62, 3.6, 9.7], "O51": [7.83, 4.25, 10.29], "O52": [2.31, 10.42, 5.61], "O56": [1.71, 5.62, 5.4], "O57": [1.53, 2.4, 1.5], "O58": [10.34, 9.68, 4.86], "O59": [10.27, 0.15, 1.9], "O60": [3.73, 0.54, 3.2], "O63": [2.39, 2.71, 4.96], "O64": [2.26, 9.75, 10.86], "O68": [3.14, 7.75, 2.43], "O70": [6.08, 2.48, 4.02], "O73": [10.64, 3.52, 6.56], "O77": [0.86, 12.08, 3.96], "O80": [9.12, 1.7, 4.37], "O82": [7.55, 6.78, 0.29], "O85": [0.65, 9.43, 8.08], "O89": [0.06, 3.44, 3.47], "Zn95": [2.59, 2.13, 10.81], "Zn96": [7.14, 2.76, 7.88], "Zn97": [9.75, 7.86, 4.99], "Zn99": [3.08, 4.27, 5.74], "Zn102": [4.62, 1.88, 2.11], "Zn103": [8.27, 5.82, 9.24], "Pt105": [2.79, 10.72, 1.69]}}]}